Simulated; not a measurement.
{"formula": "KNaPaTe3", "space_group": "P2_1/m", "property": "electric field gradients and quadrupole couplings", "method": {"name": "r²SCAN+rVV10", "program": "dft", "known_error": "In our tests on 74 crystals, none a known magnet or with a U, 83 quadrupole couplings lay typically 10% from the measured ones, but small ones can be far off, and in four salts with nearly degenerate d orbitals Fe's Mössbauer splittings were mostly 1.6 to 3 times too large."}, "notes": ["The gradients are for atoms at rest. Vzz is the tensor's principal value of largest size. A coupling is the size of eQVzz/h, for the isotope's tabulated quadrupole moment Q (Stone, IAEA, INDC(NDS)-0833, 2021). A site's number counts its element's sites in the structure's order.", "Spin–orbit coupling is left out, which can move the gradients at and beside Pa and Te. In our tests it moved some heavy elements' by next to nothing, and Bi's in Bi₂Se₃ by over half.", "The gradients are those of the magnetic state, whose order, uneven filling of the orbitals or slight distortion can give a site a gradient or an asymmetry that the structure's symmetry forbids. Where it makes a site's atoms differ, the largest is given. An NQR line leaves out the hyperfine field of that order, which would split it.", "The remaining notes are on the crystal's structure and ground state.", "Few compounds of Pa have been made, so a missing competing phase is likelier than usual.", "A partly filled 5f shell has several states in r²SCAN, and a calculation can end in one that is up to 0.1 eV per atom above the lowest, with another gap and another ranking of the magnetic orders.", "With moments on an open 5f shell, the gap in r²SCAN+rVV10 was typically one to two thirds of HSE06's in our tests, both without spin–orbit coupling, which may narrow them.", "With spin–orbit coupling a gap in r²SCAN+rVV10 is usually too narrow, so it needn't be nearer the real one than the gap without.", "r²SCAN+rVV10 can choose the wrong magnetic order, or give one to a crystal that really has none."], "caution": "Some of these results are doubtful; see the notes after them.", "structure": {"cell": {"a": 8.412, "b": 4.567, "c": 10.953, "beta": 92.67}, "sites": [["K", "2e", 0.0796, 0.25, 0.1649], ["Na", "2e", 0.7659, 0.25, 0.5048], ["Pa", "2e", 0.4111, 0.25, 0.8138], ["Te", "2e", 0.1092, 0.25, 0.6649], ["Te", "2e", 0.4353, 0.25, 0.3289], ["Te", "2e", 0.7064, 0.25, 0.0105]], "relaxed_in": "r²SCAN+rVV10", "starting_structure": "a calculated one from the Alexandria database"}, "values": {"sites": {"K": {"Vzz_1e21_V_per_m2": -0.89, "asymmetry": 0.52, "isotope": "39K", "quadrupole_coupling_size_MHz": 1.29, "highest_NQR_line_MHz": 0.676}, "Na": {"Vzz_1e21_V_per_m2": -0.086, "asymmetry": 0.73, "Vzz_axis": "along b", "isotope": "23Na", "quadrupole_coupling_size_MHz": 0.215, "highest_NQR_line_MHz": 0.117}, "Pa": {"Vzz_1e21_V_per_m2": null}, "Te1": {"Vzz_1e21_V_per_m2": 4.53, "asymmetry": 0.01}, "Te2": {"Vzz_1e21_V_per_m2": -3.55, "asymmetry": 0.57}, "Te3": {"Vzz_1e21_V_per_m2": -1.67, "asymmetry": 0.79}}}, "ground_state": {"method": "r²SCAN+rVV10", "program": "dft", "energy_above_hull_meV_per_atom": 45, "magnetic_order": "antiferromagnetic"}, "notes_on_the_results": {"notes": ["In 10²¹ V/m², Vzz comes out as −7.65 (asymmetry 0.92) at Pa. That isn't given as a value, since the f shell may be partly filled, and this calculation can't be relied on for which of its orbitals are filled.", "Where the asymmetry is near 1, Vzz's sign and axis say little.", "The remaining notes are on the crystal's structure and ground state.", "The ground state's moments on protactinium are the spins alone, without the orbital moments that spin–orbit coupling brings. The real moments on protactinium, and their order, may be quite different, or they may vanish.", "The ground state's band edges weren't searched for again with spin–orbit coupling, so its gap with that may be too wide."]}, "run_times": {"this_property": ["r²SCAN+rVV10 single point with electric field gradients (24 atoms, 48 k-points, spin-polarised): 11 min on 32 vCPUs (Intel Xeon)."]}}